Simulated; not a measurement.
{"formula": "Tm2In", "space_group": "P6_3/mmc", "property": "magnetic moments under pressure", "method": {"name": "r²SCAN, from cells of slightly less and more volume with the shape and atoms relaxed, at 0 K", "program": "our DFT code", "known_error": "In our tests of r²SCAN on three strongly magnetic metals, the net moment's fall with pressure was within 12% of the measured one in two of them, but three times too small in YFe₂, and in 29 crystals whose d ln m/d ln V was 1 or more, another meta-GGA found no magnetic order in half, and typically differed by a factor of two in the rest; none of those tests used our PAW files with 4f in the core."}, "notes": ["The remaining notes are on the crystal's structure and ground state.", "Tm is calculated as trivalent, with its 4f electrons held in the core, so their moment and levels are left out. Its PAW file is pslibrary's, regenerated with an added f projector that was set by agreement with VASP."], "caution": "The crystal's structure or ground state is in some doubt; see the notes after the results.", "values": {"log_moment_slope_with_log_volume": null, "hydrostatic_bulk_modulus_GPa": 61.5}, "structure": {"cell": {"a": 5.282, "c": 6.619}, "sites": [["Tm", "2a", 0, 0, 0], ["Tm", "2c", "1/3", "2/3", 0.25], ["In", "2d", "1/3", "2/3", 0.75]], "relaxed_in": "r²SCAN", "starting_structure": "a measured one from the Crystallography Open Database"}, "ground_state": {"method": "r²SCAN", "program": "our DFT code", "energy_above_hull_meV_per_atom": 0, "magnetic_order_without_4f_moments": "ferromagnetic", "kind_of_order_is_decided_in_this_method": false}, "notes_on_the_results": {"notes": ["With 2% less and more volume (steps of 0.02 in ln V), and the shape and atoms relaxed, in the same magnetic order, the pressure changes by +1.28 and −1.19 GPa, which is a bulk modulus of 61.5 GPa. Each 1% of volume changes a by 0.30% and c by 0.39%.", "The remaining notes are on the crystal's structure and ground state.", "The magnetic order is undecided, since the lowest states are too close to rank with confidence. DFT often gives a metal weak moments, outside its 4f shells, that the real one lacks, so this one's may not be real.", "Its lanthanide's own metal may have a lower magnetic order or stacking than we have counted, which could raise the energy above the hull slightly."]}, "run_times": {"this_property": ["Our DFT code, r²SCAN relaxation in a fixed cell, 5 runs (6 atoms, 800 k-points, spin-polarised, 1 step): 18 to 22 s each on 16 vCPUs (AMD EPYC), summing to 1.7 min."]}}